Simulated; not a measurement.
{"formula": "NiAlIO6", "space_group": "P4_2nm", "property": "altermagnetism and spin splitting", "method": {"name": "r²SCAN", "program": "dft", "known_error": "Its classing of a given order agreed with a second analysis for all 137 antiferromagnets in our tests, so it is as sure as the calculated order and structure."}, "notes": ["These values belong to the calculated collinear order, which may well not be the real one, and another order would have others.", "In the calculated order, spins are opposed in half of the Ni–Ni pairs at 4.52 Å and in half at 5.45 Å. The real crystal's pattern can be another.", "The values leave out spin–orbit coupling.", "The remaining notes are on the crystal's structure and ground state.", "r²SCAN can choose the wrong magnetic order, or give one to a crystal that really has none."], "caution": "The crystal's structure or ground state is in some doubt; see the notes after the results.", "values": {"is_altermagnet": false, "largest_spin_moment_within_a_sphere_μB": 1.64, "best_other_order_less_best_altermagnet_meV_per_magnetic_atom": -17}, "structure": {"cell": {"a": 4.525, "c": 8.83}, "sites": [["Ni", "2a", 0, 0, 0], ["Al", "2a", 0, 0, 0.328], ["I", "2a", 0, 0, 0.6648], ["O", "4c", 0.1864, 0.1864, 0.4986], ["O", "4c", 0.1996, 0.1996, 0.8215], ["O", "4c", 0.2039, 0.2039, 0.1725]], "relaxed_in": "r²SCAN", "starting_structure": "a calculated one from the Alexandria database"}, "ground_state": {"method": "r²SCAN", "program": "dft", "energy_above_hull_meV_per_atom": 0, "magnetic_order": "antiferromagnetic"}, "notes_on_the_results": {"notes": ["It isn't an altermagnet, since a translation takes one spin's atoms to the other's, which makes the two spins' bands the same at every k-point. Of the orders that were searched, the best altermagnet lies 17 meV per Ni higher. That compares the best order of each sort on the structure and k-points of the search's rougher runs, and so leaves out what each gains by relaxing.", "The remaining notes are on the crystal's structure and ground state.", "Without a U, the gap in r²SCAN of a compound with moments on an open d shell can be several times too narrow."]}}